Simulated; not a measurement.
{"material": "amorphous Hf₀.₈Y₀.₂O₁.₁₆N₀.₅ on monolayer WSe₂", "family": "amorphous insulators on monolayer channels", "design": {"channel": "WSe2", "host": "Hf", "guest": "Y", "share": 0.2, "nitrogen": 0.3}, "what": "one periodic stack of amorphous Hf₀.₈Y₀.₂O₁.₁₆N₀.₅ and monolayer WSe₂, with two interfaces", "formula": "Hf36W12Y9H8N23O55Se24", "method": "A stack is periodic, with one perfect trigonal prismatic sheet of 12 formula units between the two faces of a film of the insulator. The film was melted and quenched alone by the learned potential PET-MAD, with every mass set to 25 u, and four hydrogens on each face, which extra anions balance (two H₂O in an oxide). Restraints kept it within 21 Å, the anions apart, and each hydrogen on an anion near its face. That potential, with D3's dispersion, laid the sheet on the film and set the stack's height. Then r²SCAN+rVV10 relaxed its atoms for up to about eight steps at Γ, and r²SCAN at one other k-point lined up the sheet and the film's middle by the potentials at their atoms. The insulator's edges are medians over 6 cells of the glass alone, which PET-MAD quenched and r²SCAN relaxed. They are from PBE0 with 1/ε∞ of exact exchange, in one snapshot of PET-MAD's zero-point and 300 K vibrations. The sheet is cut from the 2H crystal, as r²SCAN+rVV10 relaxes that. Its edges are the free sheet's in HSE06, each moved as spin–orbit coupling moves r²SCAN's. The code is our DFT code, but for the crystal, the spin–orbit shifts and the glass's ε∞, which are VASP's.", "check_against_measurements": {"summary": "This method failed its check, against 20 barriers for holes by photoemission on MoS₂ and WS₂ of one or more layers. A change of insulator was 1.31 eV off (root mean square), where 0.5 was allowed and predicting no change gives 1.28. The values were 1.0 eV off, and the worst, one each of TiO₂ and ZnO, 2.5 eV. Three changes of channel on silica were 0.95 eV off, against 0.57. Six conduction edges by internal photoemission were from 0.4 eV too low to 1.4 eV too high. These figures are from before hydrogen was tethered to the anions in the melt. The channel's gap, which the barrier for electrons subtracts, is unchecked, as are the density, the permittivity and the bonds.", "properties": {}}, "caveats": ["The barriers rest on the dipoles of the film's faces, which the potential and the assumed amount of hydrogen set, and the standard errors leave that out. The potential feels no long-range field, and nothing keeps a film unpolarised. So a stack's barriers are for the film's middle, between faces whose own can differ by 2 eV. An insulator that is grown on a sheet may meet it quite differently, and its screening of the sheet's gap isn't included.", "A stack has a gap if r²SCAN gives it over 0.3 eV at its one k-point. The others are averaged in, and the mean is unsound if they are the majority.", "By our own rule, a cell is partly crystallised if its cations' strongest Bragg peak is over half a perfect crystal's. Glassy ones have 0.15 to 0.4 of it, and some lie between.", "The hybrid's gaps of these glasses can miss those of real films by about 2 eV either way. Silica's is 9.9 eV against a measured 8.9 (Afanas'ev and Stesmans, 2000).", "The quick quench leaves defects in some films, such as molecules of water, or silicon with under four anions."], "this_stack": {"electron_barrier_ev": 2.173, "hole_barrier_ev": 0.337, "r2scan_gap_at_one_k_point_ev": 1.484}, "mean_of_all_stacks": {"electron_barrier_ev": 1.687, "hole_barrier_ev": 0.821, "percent_with_a_gap": 100.0}, "partly_crystallised": false, "strongest_bragg_peak_of_the_cations": 0.251, "closest_pair_across_without_hydrogen": {"atoms": "Se–O", "angstrom": 2.86}, "hydrogens_on_no_anion": 0, "oxygens_with_two_or_more_hydrogens": 0, "quench_ps": 14.1, "structure_from_learned_potential": {"lattice_angstrom": [[11.424, 0.0, 0.0], [-5.712, 9.894, 0.0], [0.0, 0.0, 24.835]], "sites_fractional": [["W", 0.141, 0.6628, 0.0596], ["Se", 0.8083, 0.3297, 0.9915], ["Se", 0.8077, 0.3292, 0.1258], ["W", 0.3086, 0.9957, 0.0592], ["Se", 0.9762, 0.6638, 0.9916], ["Se", 0.9746, 0.6624, 0.1265], ["W", 0.1398, 0.161, 0.0583], ["Se", 0.8099, 0.829, 0.9918], ["Se", 0.8091, 0.8308, 0.1261], ["W", 0.3074, 0.497, 0.0589], ["Se", 0.9746, 0.1631, 0.9909], ["Se", 0.973, 0.1618, 0.1248], ["W", 0.4756, 0.8305, 0.0587], ["Se", 0.14, 0.4966, 0.9929], ["Se", 0.1408, 0.4954, 0.1264], ["W", 0.476, 0.3292, 0.0587], ["Se", 0.1423, 0.9952, 0.9918], ["Se", 0.1425, 0.9971, 0.1265], ["W", 0.6436, 0.6638, 0.0592], ["Se", 0.3087, 0.329, 0.9923], ["Se", 0.306, 0.3288, 0.124], ["W", 0.8079, 0.9957, 0.058], ["Se", 0.4772, 0.6637, 0.9929], ["Se", 0.4752, 0.663, 0.1258], ["W", 0.6417, 0.1627, 0.0584], ["Se", 0.3076, 0.8285, 0.9923], ["Se", 0.3093, 0.8296, 0.1261], ["W", 0.8095, 0.4967, 0.0586], ["Se", 0.4744, 0.1624, 0.9917], ["Se", 0.4759, 0.1626, 0.1257], ["W", 0.9757, 0.8295, 0.0594], ["Se", 0.6424, 0.4967, 0.9919], ["Se", 0.6432, 0.4966, 0.1253], ["W", 0.9739, 0.3293, 0.0588], ["Se", 0.6419, 0.9965, 0.9906], ["Se", 0.6426, 0.9968, 0.1256], ["Hf", 0.9057, 0.812, 0.7042], ["O", 0.756, 0.2789, 0.643], ["O", 0.9979, 0.6068, 0.6137], ["O", 0.5178, 0.6372, 0.8258], ["O", 0.1498, 0.0969, 0.604], ["Hf", 0.1102, 0.8771, 0.4677], ["O", 0.7152, 0.2505, 0.7477], ["O", 0.1114, 0.0449, 0.4873], ["O", 0.7039, 0.7193, 0.5437], ["O", 0.2822, 0.5056, 0.8955], ["Y", 0.2159, 0.13, 0.2655], ["Hf", 0.4143, 0.8035, 0.664], ["O", 0.4247, 0.7924, 0.8107], ["Hf", 0.6088, 0.8145, 0.7796], ["O", 0.9825, 0.4709, 0.7074], ["Hf", 0.954, 0.0607, 0.7693], ["O", 0.86, 0.1012, 0.6082], ["O", 0.923, 0.5104, 0.3888], ["Hf", 0.6554, 0.0326, 0.3729], ["Hf", 0.9616, 0.3939, 0.4518], ["Y", 0.921, 0.3172, 0.5801], ["N", 0.1003, 0.5552, 0.818], ["Hf", 0.6334, 0.3058, 0.4794], ["N", 0.6662, 0.19, 0.5385], ["O", 0.7254, 0.7506, 0.3421], ["Hf", 0.1241, 0.8444, 0.3337], ["O", 0.9812, 0.8966, 0.7792], ["N", 0.5275, 0.369, 0.8553], ["Y", 0.4998, 0.6466, 0.5141], ["O", 0.5544, 0.9749, 0.6235], ["O", 0.8085, 0.6277, 0.846], ["Hf", 0.4987, 0.4254, 0.3127], ["O", 0.1639, 0.1672, 0.7201], ["O", 0.2124, 0.8668, 0.8361], ["N", 0.3385, 0.261, 0.3411], ["O", 0.5992, 0.8981, 0.5283], ["N", 0.3885, 0.0968, 0.5639], ["N", 0.1604, 0.4298, 0.3015], ["Hf", 0.7209, 0.0797, 0.489], ["Hf", 0.5464, 0.7085, 0.3791], ["N", 0.7578, 0.252, 0.4257], ["O", 0.7645, 0.335, 0.8521], ["Hf", 0.3672, 0.9352, 0.7926], ["O", 0.9774, 0.2363, 0.8167], ["O", 0.2132, 0.2962, 0.4515], ["Hf", 0.434, 0.9491, 0.5511], ["Hf", 0.0368, 0.1488, 0.6496], ["Hf", 0.0159, 0.1331, 0.4501], ["O", 0.9188, 0.6395, 0.7302], ["N", 0.7995, 0.997, 0.418], ["Hf", 0.4021, 0.1341, 0.3748], ["Hf", 0.0739, 0.5447, 0.3344], ["Y", 0.8023, 0.605, 0.5641], ["O", 0.554, 0.0736, 0.8314], ["O", 0.958, 0.2183, 0.7141], ["N", 0.9663, 0.8135, 0.4015], ["O", 0.793, 0.0405, 0.305], ["N", 0.0462, 0.1761, 0.3639], ["Hf", 0.7753, 0.6187, 0.4079], ["O", 0.1226, 0.4555, 0.4032], ["Hf", 0.7526, 0.3429, 0.3544], ["Hf", 0.1001, 0.6756, 0.6801], ["O", 0.6826, 0.6958, 0.7428], ["Hf", 0.7777, 0.4237, 0.7033], ["O", 0.2973, 0.6256, 0.558], ["Hf", 0.3664, 0.2611, 0.722], ["Hf", 0.9894, 0.2338, 0.295], ["O", 0.3934, 0.4153, 0.6724], ["O", 0.5798, 0.1576, 0.3401], ["Y", 0.7116, 0.8603, 0.6035], ["N", 0.7697, 0.9761, 0.8078], ["Hf", 0.3613, 0.8214, 0.4209], ["O", 0.0701, 0.184, 0.2393], ["N", 0.5073, 0.6843, 0.6398], ["O", 0.3911, 0.1291, 0.7731], ["Hf", 0.2541, 0.0082, 0.6283], ["O", 0.029, 0.9444, 0.3019], ["O", 0.5609, 0.906, 0.7222], ["Y", 0.3288, 0.245, 0.5175], ["Hf", 0.2286, 0.3624, 0.3763], ["N", 0.9985, 0.4898, 0.5197], ["O", 0.4208, 0.5331, 0.3428], ["O", 0.3775, 0.4436, 0.5534], ["O", 0.7802, 0.719, 0.6409], ["N", 0.5072, 0.8535, 0.3548], ["Hf", 0.5785, 0.2562, 0.8059], ["Hf", 0.8896, 0.9242, 0.3573], ["N", 0.5933, 0.4151, 0.7481], ["O", 0.2027, 0.7216, 0.3709], ["N", 0.4521, 0.2286, 0.4457], ["O", 0.0469, 0.6755, 0.2909], ["O", 0.2506, 0.4579, 0.7679], ["N", 0.4504, 0.3414, 0.2351], ["O", 0.6231, 0.639, 0.4374], ["Y", 0.7719, 0.143, 0.8521], ["Hf", 0.5947, 0.5651, 0.676], ["Hf", 0.1448, 0.6735, 0.5497], ["Hf", 0.3069, 0.5925, 0.8262], ["N", 0.9334, 0.2167, 0.4957], ["Hf", 0.6302, 0.5479, 0.8144], ["Hf", 0.0551, 0.3906, 0.7621], ["O", 0.0091, 0.7524, 0.5261], ["O", 0.2866, 0.8322, 0.7222], ["O", 0.2388, 0.6114, 0.6678], ["Hf", 0.308, 0.5051, 0.6169], ["N", 0.2811, 0.839, 0.6094], ["N", 0.875, 0.9725, 0.6939], ["O", 0.5728, 0.3711, 0.5444], ["N", 0.6745, 0.4539, 0.641], ["O", 0.4117, 0.6822, 0.44], ["O", 0.4141, 0.168, 0.666], ["O", 0.0826, 0.8571, 0.6697], ["O", 0.7632, 0.5114, 0.472], ["O", 0.2866, 0.0025, 0.3012], ["Y", 0.734, 0.1009, 0.6885], ["O", 0.5378, 0.0044, 0.4417], ["O", 0.2563, 0.9539, 0.4031], ["Y", 0.0077, 0.7193, 0.815], ["O", 0.1121, 0.3394, 0.6187], ["O", 0.8918, 0.3471, 0.3044], ["Hf", 0.5783, 0.2545, 0.6027], ["N", 0.6697, 0.4652, 0.3503], ["N", 0.2694, 0.8278, 0.4935], ["H", 0.2219, 0.4606, 0.2687], ["H", 0.5107, 0.3113, 0.2165], ["H", 0.7422, 0.9916, 0.2736], ["H", 0.4312, 0.3924, 0.2059], ["H", 0.3574, 0.5289, 0.9191], ["H", 0.495, 0.3515, 0.894], ["H", 0.0529, 0.5126, 0.8539], ["H", 0.771, 0.4048, 0.8761]]}, "structure_after_r2scan": {"lattice_angstrom": [[11.424, 0.0, 0.0], [-5.712, 9.894, 0.0], [0.0, 0.0, 24.835]], "sites_fractional": [["W", 0.1564, 0.698, 0.0542], ["Se", 0.8252, 0.3665, 0.9865], ["Se", 0.823, 0.3641, 0.121], ["W", 0.3234, 0.0302, 0.0534], ["Se", 0.9904, 0.698, 0.9865], ["Se", 0.99, 0.6978, 0.1215], ["W", 0.1549, 0.1957, 0.0541], ["Se", 0.8239, 0.8632, 0.9861], ["Se", 0.8234, 0.865, 0.1209], ["W", 0.3227, 0.5316, 0.0537], ["Se", 0.9905, 0.1986, 0.9858], ["Se", 0.9884, 0.1969, 0.1208], ["W", 0.4898, 0.8643, 0.0529], ["Se", 0.156, 0.5319, 0.9871], ["Se", 0.1563, 0.531, 0.1216], ["W", 0.491, 0.3639, 0.0543], ["Se", 0.1564, 0.0304, 0.9864], ["Se", 0.1577, 0.0309, 0.1216], ["W", 0.6568, 0.6977, 0.0537], ["Se", 0.3233, 0.3622, 0.9883], ["Se", 0.3215, 0.3643, 0.1205], ["W", 0.8241, 0.0309, 0.053], ["Se", 0.49, 0.6971, 0.9863], ["Se", 0.49, 0.6986, 0.1207], ["W", 0.6579, 0.1983, 0.0528], ["Se", 0.3222, 0.8634, 0.9858], ["Se", 0.3244, 0.8645, 0.121], ["W", 0.8236, 0.5318, 0.054], ["Se", 0.4901, 0.1977, 0.9861], ["Se", 0.4915, 0.1958, 0.1201], ["W", 0.9904, 0.8643, 0.054], ["Se", 0.6565, 0.5307, 0.9864], ["Se", 0.6572, 0.5318, 0.1214], ["W", 0.99, 0.3646, 0.0539], ["Se", 0.658, 0.0316, 0.9852], ["Se", 0.6572, 0.031, 0.1199], ["Hf", 0.9, 0.8073, 0.7064], ["O", 0.7495, 0.2717, 0.644], ["O", 0.9909, 0.5981, 0.6154], ["O", 0.5083, 0.6213, 0.8224], ["O", 0.1438, 0.094, 0.6054], ["Hf", 0.1091, 0.8708, 0.4693], ["O", 0.7185, 0.2487, 0.7493], ["O", 0.1032, 0.0354, 0.4876], ["O", 0.6926, 0.7118, 0.5465], ["O", 0.2891, 0.4972, 0.896], ["Y", 0.2082, 0.1177, 0.2716], ["Hf", 0.4087, 0.7976, 0.6682], ["O", 0.4217, 0.784, 0.8147], ["Hf", 0.6033, 0.8053, 0.7795], ["O", 0.9801, 0.4675, 0.7118], ["Hf", 0.9417, 0.0491, 0.7743], ["O", 0.8573, 0.0952, 0.6124], ["O", 0.9179, 0.5022, 0.3889], ["Hf", 0.6511, 0.0177, 0.3691], ["Hf", 0.9568, 0.3879, 0.453], ["Y", 0.915, 0.3065, 0.5808], ["N", 0.0944, 0.5487, 0.8253], ["Hf", 0.628, 0.3026, 0.4802], ["N", 0.6588, 0.1837, 0.539], ["O", 0.7231, 0.7376, 0.3441], ["Hf", 0.1215, 0.8308, 0.3356], ["O", 0.9777, 0.8909, 0.782], ["N", 0.5173, 0.36, 0.8519], ["Y", 0.4908, 0.6369, 0.5153], ["O", 0.553, 0.96, 0.6258], ["O", 0.8079, 0.6092, 0.8478], ["Hf", 0.4963, 0.4118, 0.3126], ["O", 0.163, 0.1554, 0.7206], ["O", 0.2134, 0.865, 0.8397], ["N", 0.3397, 0.2504, 0.3433], ["O", 0.5901, 0.8929, 0.5276], ["N", 0.3811, 0.0871, 0.5661], ["N", 0.1578, 0.418, 0.3012], ["Hf", 0.7113, 0.0742, 0.4873], ["Hf", 0.5408, 0.6925, 0.3796], ["N", 0.7497, 0.2471, 0.428], ["O", 0.7551, 0.3164, 0.8586], ["Hf", 0.3664, 0.9274, 0.7951], ["O", 0.9606, 0.2205, 0.8226], ["O", 0.2074, 0.2865, 0.4514], ["Hf", 0.4265, 0.9378, 0.5545], ["Hf", 0.0343, 0.1459, 0.6536], ["Hf", 0.0092, 0.1244, 0.4499], ["O", 0.9155, 0.6365, 0.7316], ["N", 0.7978, 0.9922, 0.416], ["Hf", 0.4026, 0.1208, 0.3772], ["Hf", 0.0699, 0.5316, 0.3345], ["Y", 0.7993, 0.6039, 0.5658], ["O", 0.551, 0.0658, 0.8348], ["O", 0.9557, 0.2108, 0.7196], ["N", 0.965, 0.8041, 0.4028], ["O", 0.7906, 0.0268, 0.3027], ["N", 0.0472, 0.1619, 0.3613], ["Hf", 0.7721, 0.6093, 0.4087], ["O", 0.1121, 0.437, 0.403], ["Hf", 0.7493, 0.3324, 0.3553], ["Hf", 0.0957, 0.6718, 0.6814], ["O", 0.6851, 0.69, 0.7452], ["Hf", 0.7758, 0.4196, 0.7027], ["O", 0.301, 0.6257, 0.5616], ["Hf", 0.364, 0.2543, 0.7246], ["Hf", 0.9874, 0.2215, 0.2935], ["O", 0.3912, 0.4099, 0.6759], ["O", 0.5792, 0.1484, 0.339], ["Y", 0.7019, 0.8556, 0.606], ["N", 0.7593, 0.9571, 0.8147], ["Hf", 0.3573, 0.8099, 0.4225], ["O", 0.0649, 0.1695, 0.2373], ["N", 0.503, 0.6793, 0.6471], ["O", 0.3954, 0.1201, 0.7723], ["Hf", 0.2475, 0.0055, 0.6304], ["O", 0.0236, 0.9267, 0.3022], ["O", 0.5519, 0.9081, 0.7277], ["Y", 0.3217, 0.2369, 0.5191], ["Hf", 0.2259, 0.3499, 0.3762], ["N", 0.9998, 0.4811, 0.5217], ["O", 0.4171, 0.5191, 0.3414], ["O", 0.3683, 0.4355, 0.5566], ["O", 0.7769, 0.7175, 0.6424], ["N", 0.5027, 0.8383, 0.3542], ["Hf", 0.5801, 0.247, 0.8063], ["Hf", 0.8882, 0.9127, 0.3578], ["N", 0.5986, 0.4116, 0.7476], ["O", 0.1978, 0.7072, 0.3729], ["N", 0.4449, 0.2177, 0.4473], ["O", 0.0479, 0.6646, 0.2909], ["O", 0.231, 0.448, 0.7688], ["N", 0.4427, 0.3108, 0.2362], ["O", 0.6193, 0.6286, 0.4391], ["Y", 0.7602, 0.1239, 0.8598], ["Hf", 0.5932, 0.5594, 0.678], ["Hf", 0.1407, 0.6647, 0.5522], ["Hf", 0.3005, 0.5842, 0.8266], ["N", 0.9249, 0.2071, 0.4958], ["Hf", 0.6313, 0.5414, 0.8137], ["Hf", 0.0362, 0.3801, 0.7689], ["O", 0.009, 0.7462, 0.5279], ["O", 0.2753, 0.8181, 0.7271], ["O", 0.2329, 0.6058, 0.6683], ["Hf", 0.3039, 0.4993, 0.6211], ["N", 0.2745, 0.8326, 0.6136], ["N", 0.8589, 0.9634, 0.6999], ["O", 0.5589, 0.3607, 0.5445], ["N", 0.6727, 0.4514, 0.6399], ["O", 0.4052, 0.6678, 0.4398], ["O", 0.4106, 0.1661, 0.6666], ["O", 0.0767, 0.8527, 0.6713], ["O", 0.7629, 0.5085, 0.4745], ["O", 0.2834, 0.9907, 0.3037], ["Y", 0.7302, 0.0955, 0.6907], ["O", 0.533, 0.9963, 0.4372], ["O", 0.2532, 0.9405, 0.4048], ["Y", 0.0084, 0.7183, 0.816], ["O", 0.1071, 0.3337, 0.6231], ["O", 0.889, 0.333, 0.3062], ["Hf", 0.5723, 0.2496, 0.6027], ["N", 0.6622, 0.4508, 0.3531], ["N", 0.2682, 0.8196, 0.4958], ["H", 0.2266, 0.4539, 0.2709], ["H", 0.4968, 0.2649, 0.2261], ["H", 0.7445, 0.9772, 0.2707], ["H", 0.4396, 0.3581, 0.202], ["H", 0.3686, 0.4909, 0.9026], ["H", 0.487, 0.3341, 0.8906], ["H", 0.0574, 0.5205, 0.8637], ["H", 0.7905, 0.4109, 0.8671]]}, "definitions": "The barrier for holes is the channel's valence edge less the insulator's, and that for electrons is the insulator's conduction edge less the channel's. By our own rule, the glass's valence edge passes over one filled level for every 20 anions, which in oxides usually puts it 0.2 to 0.7 eV under the highest, and with nitrogen can put it further. Its conduction edge passes over up to as many empty levels that are spread over fewer than ten atoms.", "run_times": ["r²SCAN and HSE06 on the channel in our DFT code, 2 runs (3 to 12 atoms): 24 to 45 s each on 16 vCPUs (AMD EPYC, Intel Xeon).", "melt, quench and vibrations of the glass with PET-MAD, 6 runs (106 atoms): 1,800 to 2,693 s each on 4 vCPUs (AMD EPYC).", "r²SCAN relaxation of the glass in our DFT code, 6 runs (106 atoms): 135 to 585 s each on 16 vCPUs (AMD EPYC).", "levels of the glass in our DFT code, once with HSE06 and twice with dielectric-dependent PBE0, 6 runs (106 atoms): 565 to 1,145 s each on 16 vCPUs (AMD EPYC).", "melt and quench of the film with PET-MAD, 16 runs (131 atoms): 1,920 to 2,799 s each on 4 vCPUs (AMD EPYC).", "relaxation of the sheet on the film with PET-MAD and D3, 16 runs (167 atoms): 515 to 703 s each on 4 vCPUs (AMD EPYC).", "r²SCAN+rVV10 relaxation of the stack in our DFT code, 16 runs (167 atoms): 125 to 230 s each on 16 vCPUs (AMD EPYC)."]}